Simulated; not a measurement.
{"formula": "SrAu2GeSe2S2", "space_group": "C2", "property": "band gap under pressure", "method": {"name": "r²SCAN+rVV10, from cells of slightly less and more volume with the shape and atoms relaxed, at 0 K", "program": "dft", "known_error": "In our tests of r²SCAN on nine mostly stiff crystals without moments, the gap's dE/d ln V was on average 1.0 eV from the measured one and its dE/dP 7 meV per GPa, though a soft crystal's error per GPa can be many times that."}, "notes": ["The slopes leave out spin–orbit coupling, which can change them."], "caution": "The crystal's structure or ground state is in some doubt; see the notes after the results.", "structure": {"cell": {"a": 10.358, "b": 7.616, "c": 6.485, "beta": 128.1}, "sites": [["Sr", "2a", 0, 0, 0], ["Au", "2b", 0, 0.3077, 0.5], ["Au", "2b", 0, 0.694, 0.5], ["Ge", "2a", 0, 0.5133, 0], ["Se", "4c", 0.1757, 0.3285, 0.9761], ["S", "4c", 0.1581, 0.6838, 0.3571]], "relaxed_in": "r²SCAN+rVV10", "starting_structure": "a calculated one from the Open Quantum Materials Database"}, "values": {"gap_slope_with_pressure_meV_per_GPa": -189, "gap_slope_with_log_volume_eV": 5.87, "least_direct_gap_slope_with_log_volume_eV": 5.85, "hydrostatic_bulk_modulus_GPa": 31.0}, "ground_state": {"method": "r²SCAN+rVV10", "program": "dft", "energy_above_hull_meV_per_atom": 55, "band_gap_eV": 0.98, "band_gap_with_spin_orbit_eV": 0.93, "magnetic_order": "none"}, "notes_on_the_results": {"notes": ["With 2% less and more volume (steps of 0.02 in ln V), and the shape and atoms relaxed, the pressure changes by +0.66 and −0.58 GPa, which is a bulk modulus of 31.0 GPa. Each 1% of volume changes a by 0.36%, b by 0.27% and c by 0.06%, and the angles too.", "The r²SCAN+rVV10 gap changes by −122 meV when squeezed and by +113 meV when stretched, so dE/d ln V is 5.87 eV and dE/dP is −189.3 meV per GPa.", "The least direct gap changes by −119 meV when squeezed and by +115 meV when stretched, so its dE/d ln V is 5.85 eV and its dE/dP is −188.7 meV per GPa.", "The remaining notes are on the crystal's structure and ground state.", "At its size, the gap in r²SCAN+rVV10 is typically 20 to 40% too narrow, by our tests, and can be under half the real one."]}, "run_times": {"this_property": ["r²SCAN+rVV10 relaxation in a fixed cell, 7 runs (8 atoms, 192 k-points): from 16 s (3 steps) to 29 s (6 steps) on 16 vCPUs (AMD EPYC), summing to 2.5 min.", "r²SCAN+rVV10 single point with band energies (8 atoms, 5×5×5 k-mesh, bands at 53 k-points): 9 s on 16 vCPUs (AMD EPYC).", "r²SCAN+rVV10 single point with band energies, 2 runs (8 atoms): 22 s (48 k-points, bands at 68 k-points) and 24 s (108 k-points, bands at 53 k-points) on 4 vCPUs (AMD EPYC).", "Together these used 45 vCPU-minutes."]}}